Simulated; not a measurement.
{"formula": "Ba3TeO6", "space_group": "P2_1/c", "property": "Bader charges", "method": {"name": "r²SCAN, with Bader's analysis of the density", "program": "our DFT code", "known_error": "In our tests on over 100 crystals, our DFT code's and VASP's mean charges of an element differed by 0.01 e in the median, and by about 0.3 e at most, in perchlorates, where our DFT code's match a calculation with all the electrons."}, "notes": ["A Bader charge is not an oxidation state: in a salt it's usually smaller, and in an alloy it also counts how the atoms share the space.", "Our own script averages the atoms' charges, and gives any maximum of the density on a bond between two like atoms of a non-metal or metalloid to those atoms.", "The values leave out spin–orbit coupling.", "The remaining notes are on the crystal's structure and ground state.", "The gap in r²SCAN is typically 20 to 30% too narrow, by our tests."], "caution": "The crystal's structure or ground state is in some doubt; see the notes after the results.", "structure": {"cell": {"a": 6.24, "b": 6.228, "c": 10.688, "beta": 124.61}, "sites": [["Ba", "2a", 0, 0, 0], ["Ba", "4e", 0.261, 0.0271, 0.7519], ["Te", "2d", 0.5, 0, 0.5], ["O", "4e", 0.2069, 0.0246, 0.2887], ["O", "4e", 0.3008, 0.69, 0.0411], ["O", "4e", 0.3692, 0.2454, 0.5502]], "relaxed_in": "r²SCAN", "starting_structure": "a calculated one from the Alexandria database"}, "values": {"mean_charges_e": {"Ba": 1.59, "Te": 3.39, "O": -1.36}, "mean_basin_volumes_Å3": {"Ba": 23.9, "Te": 8.6, "O": 15.1}}, "ground_state": {"method": "r²SCAN", "program": "our DFT code", "energy_above_hull_meV_per_atom": 16, "magnetic_order": "none"}, "notes_on_the_results": {"notes": ["The remaining notes are on the crystal's structure and ground state.", "The crystal lies 16 meV per atom above another structure of this formula, one built by analogy with a form of Sr₃TeO₆, in space group P-1."]}, "run_times": {"this_property": ["Our DFT code, r²SCAN single point with Bader charges (20 atoms, 120 k-points): 16 s on 16 vCPUs (AMD EPYC)."]}}